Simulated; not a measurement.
{"formula": "KZnGaCl4", "space_group": "P2_1/m", "property": "spin–orbit splittings at the band edges", "method": {"name": "r²SCAN with spin–orbit coupling", "program": "dft", "known_error": "In our tests on 11 semiconductors with no atom heavier than tellurium, r²SCAN's split-off energies were typically 5% under the measured ones (in Carrier and Wei, arXiv:cond-mat/0403409), while its gaps are usually too narrow, and its spin splittings have had only one test against measurement (Sakano et al., arXiv:1205.3005)."}, "notes": ["The bands, and so the gap, were made self-consistent with spin–orbit coupling, with no atom moved.", "The crystal has an inversion, which with time reversal keeps every level twofold, so no band's spins are split.", "Coordinates of k are in the reciprocal axes of the conventional cell.", "The remaining notes are on the crystal's structure and ground state.", "The gap of a halide in r²SCAN+rVV10 is typically 25 to 35% too narrow, by our tests."], "values": {"r²SCAN_gap_without_the_coupling_eV": 4.21, "r²SCAN_gap_with_the_coupling_eV": 4.2, "valence_top_at": "near k = (0, 0.46, 0.5)", "conduction_bottom_at": "zone-boundary point k = (0, 0, 0.5)", "valence_spin_splitting_meV": 0, "valence_spin_splitting_coefficient_α_eV_Å": 0, "conduction_spin_splitting_meV": 0, "conduction_spin_splitting_coefficient_α_eV_Å": 0}, "structure": {"cell": {"a": 6.649, "b": 6.84, "c": 8.586, "beta": 109.02}, "sites": [["K", "2e", 0.2012, 0.25, 0.0308], ["Zn", "2e", 0.7902, 0.25, 0.2218], ["Ga", "2e", 0.2763, 0.25, 0.5491], ["Cl", "2e", 0.5637, 0.25, 0.3655], ["Cl", "2e", 0.6332, 0.25, 0.9468], ["Cl", "4f", -0.0268, 0.4986, 0.7104]], "relaxed_in": "r²SCAN+rVV10", "starting_structure": "a calculated one from the Alexandria database"}, "ground_state": {"method": "r²SCAN+rVV10", "program": "dft", "energy_above_hull_meV_per_atom": 83, "magnetic_order": "none"}, "notes_on_the_results": {"notes": ["Without the coupling, neither edge is a threefold level that lies clear of the other bands, so no split-off energy is given."]}, "run_times": {"this_property": ["r²SCAN single point (14 atoms, 24 k-points): 6 s on 4 vCPUs (Intel Xeon).", "r²SCAN single point (14 atoms, 120 k-points): 15 s on 16 vCPUs (Intel Xeon).", "r²SCAN single point with band energies, 3 runs (14 atoms, 24 k-points): from 8 s (bands at 38 k-points) to 18 s (bands at 86 k-points) on 16 vCPUs (Intel Xeon), summing to 35 s.", "r²SCAN+SOC single point with band energies (14 atoms, 24 k-points, with a search for the band edges over many further k-points): 17 s on 16 vCPUs (Intel Xeon).", "Together these used 18 vCPU-minutes."]}}